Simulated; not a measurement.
{"formula": "Ca2UN3", "space_group": "Immm", "property": "refractive index and optical absorption", "method": {"name": "r²SCAN by independent particles, moved to HSE06's gap, without excitons, local fields, phonons or spin–orbit coupling", "program": "dft", "known_error": "We have no test on magnets, and in our tests on 54 other crystals with direct gaps over 1.2 eV, it missed the refractive index measured below the gap by 3% on average."}, "notes": ["Spin–orbit coupling, which is left out, splits a partly filled f shell, and may change the gap and this spectrum markedly.", "The onsets share the error of HSE06's gap. We have no test on such magnets, and in our tests on four magnetic dioxides of actinides HSE06 missed the measured gap by 0.3 eV on average.", "The remaining notes are on the crystal's structure and ground state.", "A partly filled 5f shell has several states in r²SCAN, and a calculation can end in one that is up to 0.1 eV per atom above the lowest, with another gap and another ranking of the magnetic orders. In our tests against measurement, r²SCAN bound U₂N₃ too strongly, by 0.12 to 0.15 eV per atom, though it had UN's formation energy right.", "The ground state's moments on uranium are the spins alone, without the orbital moments that spin–orbit coupling brings. The real moments on uranium, and their order, may be quite different, or they may vanish.", "r²SCAN puts the filled 5f levels of uranium too high and the empty ones too low, so the real gap may be much wider than r²SCAN's.", "With spin–orbit coupling a gap in r²SCAN is usually too narrow, so it needn't be nearer the real one than the gap without.", "r²SCAN can choose the wrong magnetic order, or give one to a crystal that really has none."], "caution": "Some of these results are doubtful; see the notes after them.", "values": {"refractive_index_at_long_wavelengths": 2.48, "electronic_permittivity": 6.16, "refractive_index_at_589_nm": 2.63, "refractive_index_at_589_nm_by_polarisation": {"along a": 2.71, "along b": 2.67, "along c": 2.5}, "birefringence_at_long_wavelengths": 0.196, "birefringence_at_589_nm": 0.209, "abbe_number": null, "onset_of_direct_absorption_at_1_per_μm_eV": 2.56, "onset_above_band_gap_eV": 0.18, "onset_of_direct_absorption_at_10_per_μm_eV": 4.16, "direct_absorption_at_589_nm_per_μm": 0, "efficiency_of_an_ideal_solar_cell_0.5_μm_thick_by_direct_absorption_percent": 10.0}, "structure": {"cell": {"a": 3.511, "b": 4.832, "c": 10.488}, "sites": [["Ca", "4i", 0, 0, 0.3339], ["U", "2a", 0, 0, 0], ["N", "2d", 0.5, 0, 0.5], ["N", "4j", 0.5, 0, 0.1374]], "relaxed_in": "r²SCAN", "starting_structure": "a calculated one from the Open Quantum Materials Database"}, "ground_state": {"method": "r²SCAN", "program": "dft", "energy_above_hull_meV_per_atom": 25, "magnetic_order": "antiferromagnetic"}, "notes_on_the_results": {"notes": ["Every transition is moved up by 1.41 eV, which makes the least direct gap 2.51 eV, as in HSE06. The band gap in HSE06 is 2.38 eV, and without phonons nothing is absorbed between the two.", "The transition across r²SCAN's least direct gap is weak: its Kane energy 2|p|²/m is 0.03 eV, as a mean over polarisations (0.01 along a, 0.00 along b and 0.07 along c). The first transition at that point whose mean Kane energy is 1 eV or more lies 1.90 eV higher.", "Some polarisation reaches 1 per μm at 2.52 eV, and at 2.75 eV all of them do, a spread of 0.23 eV. By axis, it is first reached at 2.75 eV along a, 2.73 eV along b and 2.52 eV along c.", "Up to 10 eV, the mean ε₂, smoothed by 0.1 eV, has peaks of 1.0 at 3.1 eV and 11 at 4.8 eV.", "The mean index rises by 0.1774 from 656 to 486 nm, for an Abbe number of 9.2, which doesn't count, since the crystal absorbs at or near those wavelengths.", "Sunlight (AM1.5G) offers 7.7 mA/cm² above the band gap of 2.38 eV, of which a film 500 nm thick on a mirror, with no reflection at its front, absorbs 5.2 by direct transitions. With only the radiative loss of a perfect absorber with that gap, a film's efficiency would be 10.0%. That is as uncertain as the absorption near the edge.", "The shift exceeds the gap that it corrects, so the strength of the absorption near the edge is uncertain. Where that absorption is strong, the index is uncertain too, even at long wavelengths. In a magnet one shift for all transitions is crude, and those within an ion's own shell, which colour many such crystals, are missing. With uranium, spin–orbit coupling could lower the edge by anything from almost nothing to about 1.2 eV, and no value from this spectrum is corrected for that. If p, d or f levels of uranium form a band edge, spin–orbit coupling mixes them, which can brighten a weak or forbidden transition, though not one that parity forbids, and can shrink the spread between polarisations. r²SCAN misplaces the f levels of uranium, so the transitions from or to them are unreliable.", "The order of its spins splits polarisations that the given structure makes alike, so the spread of the onsets is unsure, and the birefringence may owe something to that order.", "The remaining notes are on the crystal's structure and ground state.", "The crystal lies 25 meV per atom above another structure of this formula, one built by analogy with a form of Nd₂UN₃, in space group Fddd."]}, "run_times": {"this_property": ["HSE06 single point with band energies, 2 runs (12 atoms, 36 k-points, bands at 6 k-points, spin-polarised): 75 s to 3.6 min each on 16 vCPUs.", "PBEsol+U single point, 2 runs (12 atoms, 18 k-points, spin-polarised): 6 to 7 s each on 4 vCPUs (AMD EPYC).", "PBEsol+U search for the lowest filling of the orbitals (12 atoms, 18 k-points, spin-polarised, light settings): 4 s on 4 vCPUs (AMD EPYC).", "r²SCAN single point with independent-particle optics, 2 runs (12 atoms, 288 k-points, spin-polarised): 23 s (1 k-point for the optics, 61 empty bands) and 7.2 min (82 empty bands, k·p interpolation between the k-points) on 16 vCPUs (AMD EPYC).", "Together these used 3.3 vCPU-hours."]}}